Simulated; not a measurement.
{"defect": "a vacancy of O", "passivant": "H", "place": "0.7 Å into the amorphous SiO₂ from interface 2, the C face, (000-1), of 4H-SiC under SiO₂", "stack": "SiO₂ on the polar faces of 4H-SiC", "series": ["the passivants of one O vacancy (at O256, a vacancy of O) in a stack of SiO₂ on the polar faces of 4H-SiC, by the passivant"], "model": "The clean cell has 282 atoms and is 11.1 × 11.1 Å in the plane. It repeats 15 Å of 4H-SiC and 11 Å of amorphous SiO₂, with no vacuum. In the plane the 4H-SiC has r²SCAN's lattice constant (a = 3.078 Å). The film is one small, fully bonded network of about 2.2 g/cm³, which stands in for the glass. Interface 1 has 11 Si–O bonds to the film, with one C adatom on three Si. Interface 2 has eight C–Si and three C–O bonds to the film. The cell is one of 48 networks that were annealed by switching bonds under a model of springs, with eight H atoms on chosen sorts of site. The learned potential PET-MAD relaxed the lowest, and r²SCAN chose among eight for a low energy, a clean gap, a small field in the channel and a usual density. The cell was aged until 47 anneals and pushes with PET-MAD proposed nothing that r²SCAN put 0.01 eV lower. r²SCAN then relaxed its atoms and its period. A real interface has many local structures, and this is only one.", "method": "Plane-wave PAW DFT in our DFT code, with waves that fade out about a cutoff of 510 eV and end at 561, the one k-point (¼, ¼, ¼) and 0.01 eV of Gaussian smearing. The meta-GGA r²SCAN and the screened hybrid HSE06 each relaxed all the atoms, at a fixed lattice. The learned potential PET-MAD, which knows no charge, relaxed 48 starts of the bare defect and 44 with the passivant, and proposed their forms. Rough neutral single points, and then the relaxed states' orbitals, suggested which charges could be stable with the Fermi level between about -1.6 and 4.7 eV on HSE06's scale below. No charge past ±4 was tried, nor past ±2 in a cell that differs from the clean one only by an O atom or an added H. r²SCAN relaxed the likeliest forms, and any that were built by rule, with the charge +2, +1, 0, −1 or −2 when bare and +2, +1, 0 or −1 with the passivant. In each charge that the bare defect or the passivated one held, it also relaxed any new form among the lowest two that another learned potential found from those forms and 32 or more distortions. For the bare and the passivated defect that search had two rounds, whose starts and forms are counted together, repeats included. The second had more and other distortions, and handed up to twice as many forms to r²SCAN. HSE06 relaxed the lowest of them, and further starts. Each charge's lowest state was then solved again with a free spin and a search for lower electronic states. A charge counts only if it stays at the defect, and its periodic images are removed by this study's own solution of Komsa and Pasquarello's model for layered dielectrics. The single points are only of the charges that HSE06 holds. So small a cell can't show a shallow level. A layer's band edges are calculated apart, in the same functional on a k-mesh, and lined up by the potential at its inner atoms. They are the bulk material's, and lack a thin layer's confinement, though a monolayer's are those of the lone sheet. A crystal's have r²SCAN's shift from spin–orbit coupling, which nothing else has, and a glass's lie in the tails of its bands. No energy has vibrations or temperature.", "known_errors": "Against 10 measured activation energies of H₂'s reaction with dangling bonds and of the H's loss, with zero-point terms, HSE06 was 0.35 eV off on average (16% of their size). That missed our marks, but beat predicting no change between like cases. The others' mean misses were: HISS 0.36 eV (17%), r²SCAN 0.39 eV (18%). At the Si and Ge of a channel, its barriers counted from H₂ in the gas were on average 0.33 eV too low (21%), and its energies to free an H atom 0.48 eV too high (18%). Some of the measured barriers count from H₂ dissolved in the oxide, which could move that first error by 0.1 eV (6%) either way. Those are all in Si, SiGe, SiC or SiO₂, and no other material's, passivant's or step's energy was checked. r²SCAN's anharmonic X–H stretches were on average 2.6% from 12 measured ones, some of them on free surfaces. That failed our check, as it did no better between like cases than predicting no change. Against 10 measured levels of dangling bonds at Si and SiC under SiO₂, HSE06 was 0.58 eV off on average (28% of the gap). That failed our check, as it did no better between like cases than predicting no change. On Si its +1/0 levels were on average 0.31 eV too low (28%), and its 0/−1 levels 0.13 eV too high (12%). On SiC those of a C adatom over a second-layer C, which may not be the measured centre, were 2.01 eV too high (62%). On the hollow site, which was tried afterwards, its +1/0 level was 0.43 eV too low (13%), and its 0/−1 level 0.92 eV too high (28%). Against 46 measured levels of main-group defects in bulk crystals, placed in the middle of such stacks' channels, HSE06 gave a value for 43, and was 0.13 eV off on average (7% of the gap). That missed our marks, but beat predicting no change between like cases. Against 24 measured levels of transition metals placed likewise, HSE06 was 0.18 eV off on average (13% of the gap). That passed our check. Against 9 measured levels in insulators, which are less surely assigned, HSE06 gave a value for 7, and was 0.54 eV off on average (8% of the insulator's calculated gap), mostly too low. That missed our marks, but beat predicting no change between like cases. Against 36 measured valence offsets at insulators, HSE06 was 0.73 eV off on average (36% of their size), mostly too low. That missed our marks, but beat predicting no change between like cases. HSE06's isotropic hyperfine couplings were a median of 22% from 9 measured ones. That missed our marks, but beat predicting no change between like cases. This stack's HSE06 barrier for holes from 4H-SiC into amorphous SiO₂, at its (0001) face, is 0.64 eV (23%) under the median of 4 laboratories' measurements, which span 1.1 eV. This stack's HSE06 barrier for electrons from the valence edge of 4H-SiC into amorphous SiO₂, at its (0001) face, is 0.72 eV (12%) under one laboratory's measurement. A 4×4 k-mesh moved r²SCAN's formation energies of seven defects by up to 0.03 eV (about 1%) in a stack on Si that is 12 Å wide, and a Si vacancy's by 0.18 eV (about 5%) in one of 11 Å. The search for forms had one round unless the method says two, and it can miss a lower one, above all in a glass. After one round, a harder search put some charge over 0.1 eV lower in r²SCAN in 18 of 70 random defects, by 0.55 eV on average (19% of those formation energies) and up to 1.3. After two, a third round did so in 8 of 50 others, by 0.47 eV on average (23% of those formation energies) and up to 1.0. A state with fewer than two unpaired electrons had our DFT code's light search for lower electronic states, and its standard one lowered none of 180 such states. In 139 defects, VASP's r²SCAN levels on the same structures differed by 0.02 eV on average (0.8% of the first layer's HSE06 gap). In 73 cases drawn at random, a wider search from another seed found a passivated form over 0.1 eV lower in r²SCAN for 21, by up to 3.44 eV (74% of its binding energy). In 69 cases, VASP's r²SCAN binding energy on the same structures differed by 0.03 eV on average (0.5%).", "notes": ["The lone interstitial: In HSE06's charge +1 it brings the new bonds Si87–H283 and C102–H283. In HSE06's charge −1 it brings the new bonds Si76–H283, Si81–H283, Si87–H283 and Si116–H283.", "Bare: In HSE06's charge −2 one of the stack's own H atoms has left its bond (C2–H187), which makes another defect. Its energy and levels include that reaction.", "Bare: The defect may have further levels in its own layer's wider gap, since a charge whose orbital lies in the bands of 4H-SiC can't be kept on it here.", "Bare: At a level outside the gap of 4H-SiC, one of the two charges would in time give its carrier to those bands. It stays at the defect here, since this thin cell's gap is wider or its own atoms hold it.", "With the passivant: The defect may have further levels in its own layer's wider gap, since a charge whose orbital lies in the bands of 4H-SiC can't be kept on it here."], "conventions": "Edges, levels and orbitals count from each functional's own valence edge of 4H-SiC, where that layer comes nearest to the bare defect, though a lone interstitial inside that layer counts from the edge at its own place. A built-in field makes that edge vary with depth, which moves any energy that changes the charge. A binding energy is what it takes to remove the passivant, and a reaction energy is negative where passivation gives energy off. An energy at an edge or at mid-gap has the Fermi level there in 4H-SiC, and each defect in its lowest held charge. Atoms keep their numbers in the clean stack, added ones follow those, and z runs across the layers. Each near atom is at its periodic image nearest the defect, so a bond may cross the cell's edge. An IAO charge is an atom's charge in our DFT code's intrinsic atomic orbitals.", "band_edges_eV": {"HSE06": {"4H-SiC": {"valence": 0.0, "conduction": 3.13}, "amorphous SiO₂": {"valence": -2.32, "conduction": 5.15}}, "HISS": {"4H-SiC": {"valence": 0.0, "conduction": 3.67}, "amorphous SiO₂": {"valence": -2.64, "conduction": 5.91}}, "TASK": {"4H-SiC": {"valence": 0.0, "conduction": 2.96}, "amorphous SiO₂": {"valence": -2.08, "conduction": 6.42}}, "r²SCAN": {"4H-SiC": {"valence": 0.0, "conduction": 2.6}, "amorphous SiO₂": {"valence": -1.89, "conduction": 4.48}}, "G₀W₀ from HSE06, in the bulk crystal, on HSE06's scale, with no like correction to the defect's levels": {"known_error": "G₀W₀'s edges aren't shown to be better than the hybrids'. It has no vertex terms or vibrations, its gap of Si is 1.41 eV, or 26% over the 1.12 measured at room temperature, and a start from r²SCAN made seven crystals' gaps 6 to 15% narrower.", "4H-SiC": {"valence": -0.68, "conduction": 3.01}}}, "binding_energy_eV": {"against a free H atom": {"with both in charge +1": {"HSE06": 4.37, "HISS": 4.39, "r²SCAN": 4.32}, "with both in charge 0": {"HSE06": 2.27, "HISS": 2.4, "r²SCAN": 2.45}, "with both in charge −1": {"HSE06": 3.53, "HISS": 3.69, "r²SCAN": 3.55}, "at the valence edge": {"HSE06": 3.71, "HISS": 4.13, "r²SCAN": 3.39}, "at mid-gap": {"HSE06": 2.27, "HISS": 2.4, "r²SCAN": 2.45}, "at the conduction edge": {"HSE06": 2.69, "HISS": 2.94, "r²SCAN": 2.77}}, "against interstitial H, as found at one place 7.0 Å into the 4H-SiC": {"at the valence edge, where HSE06 gives that the charge +1": {"HSE06": 2.03, "r²SCAN": 2.04}, "at mid-gap, where HSE06 gives that the charge +1": {"HSE06": 2.16, "r²SCAN": 2.4}, "at the conduction edge, where HSE06 gives that the charge −1": {"HSE06": 1.47, "r²SCAN": 1.61}}}, "reaction_energy_at_mid-gap_eV": {"exchanging atoms with H₂ molecules": {"HSE06": 0.0, "HISS": -0.14, "r²SCAN": -0.11}}, "effect on the gap of 4H-SiC": {"bare, it is neutral across the gap; with the passivant, it has a deep level in the gap": ["HSE06", "HISS", "TASK", "r²SCAN"]}, "lowest_held_charges_as_the_Fermi_level_rises_through_that_gap": {"bare": {"HSE06": ["0"], "HISS": ["0"], "TASK": ["0"], "r²SCAN": ["0"]}, "passivated": {"HSE06": ["+1", "0", "−1"], "HISS": ["+1", "0", "−1"], "TASK": ["+1", "0", "−1"], "r²SCAN": ["+1", "0", "−1"]}}, "charge_transition_levels_eV": {"bare": {"+1/0": {"HSE06": -0.66, "HISS": -0.26, "TASK": -0.74, "r²SCAN": -0.93}, "0/−1, which are never the lowest together in HSE06": {"HSE06": 3.97, "HISS": 4.42, "TASK": 3.55, "r²SCAN": 3.38}, "0/−2": {"HSE06": 3.61, "HISS": 4.0, "TASK": 3.09, "r²SCAN": 3.09}, "−1/−2, which are never the lowest together in HSE06": {"HSE06": 3.26, "HISS": 3.58, "TASK": 2.63, "r²SCAN": 2.79}}, "passivated": {"+1/0": {"HSE06": 1.44, "HISS": 1.73, "TASK": 1.1, "r²SCAN": 0.94}, "0/−1": {"HSE06": 2.71, "HISS": 3.14, "TASK": 2.31, "r²SCAN": 2.28}}}, "agreement_of_the_functionals": {"spread_of_the_binding_energy_at_mid-gap": "0.18 eV, or 8% of HSE06's binding energy", "all_give_the_reaction_with_the_elements_one_sign": true}, "bare_at_mid-gap_in_HSE06": [{"charge": "0", "net_spin_moment_mu_B": 0, "atoms": [{"atom": "C3", "bonds_angstrom": {"Si17": 1.899, "Si18": 1.903, "Si20": 1.98, "Si214": 2.029}, "bond_angles_degrees": [93.6, 102.2, 104.2, 104.6, 107.6, 140.9], "iao_charge": -1.04, "iao_charge_in_the_clean_stack": -0.56}, {"atom": "Si214", "bonds_angstrom": {"O261": 1.603, "O271": 1.64, "O242": 1.66, "C3": 2.029}, "bond_angles_degrees": [101.3, 102.5, 103.0, 105.5, 119.4, 122.0], "iao_charge": 1.62, "iao_charge_in_the_clean_stack": 1.79}], "distances_across_the_defect_angstrom": {"C3–Si214": 2.03}, "new_bonds_angstrom": {"C3–Si214": 2.03}, "largest_move_of_a_host_atom_angstrom": {"within 5 Å": 0.52, "beyond": 0.2}, "included_correction_for_periodic_images_eV": 0.0}], "passivated_in_HSE06": [{"charge": "+1", "net_spin_moment_mu_B": 0, "atoms": [{"atom": "H283", "bonds_angstrom": {"C3": 1.1}, "iao_charge": 0.17}, {"atom": "C3", "bonds_angstrom": {"H283": 1.1, "Si18": 1.877, "Si17": 1.878, "Si20": 1.888}, "bond_angles_degrees": [103.7, 109.2, 110.2, 110.7, 110.8, 112.0], "iao_charge": -0.98, "iao_charge_in_the_clean_stack": -0.56}, {"atom": "Si214", "bonds_angstrom": {"O271": 1.551, "O261": 1.552, "O242": 1.577}, "bond_angles_degrees": [112.9, 120.1, 126.9], "iao_charge": 1.86, "iao_charge_in_the_clean_stack": 1.79}], "distances_across_the_defect_angstrom": {"C3–Si214": 3.39}, "new_bonds_angstrom": {"C3–H283": 1.1}, "largest_move_of_a_host_atom_angstrom": {"within 5 Å": 0.6, "beyond": 0.07}, "localised_orbitals": [{"eV": 3.04, "spin": "both", "filling": 0.0, "share_on_the_near_atoms": 0.78, "largest_shares": {"Si214": 0.33, "O242": 0.11, "O261": 0.09, "O271": 0.07}}, {"eV": 3.85, "spin": "both", "filling": 0.0, "share_on_the_near_atoms": 0.64, "largest_shares": {"Si214": 0.31, "O242": 0.07, "O261": 0.07, "O271": 0.07}}], "included_correction_for_periodic_images_eV": 0.17}, {"charge": "0", "net_spin_moment_mu_B": 1, "atoms": [{"atom": "H283", "bonds_angstrom": {"C3": 1.096}, "iao_charge": 0.21}, {"atom": "C3", "bonds_angstrom": {"H283": 1.096, "Si18": 1.87, "Si17": 1.871, "Si20": 1.871}, "bond_angles_degrees": [107.3, 107.3, 108.5, 110.3, 110.5, 112.8], "iao_charge": -0.99, "iao_charge_in_the_clean_stack": -0.56}, {"atom": "Si214", "bonds_angstrom": {"O271": 1.626, "O261": 1.631, "O242": 1.652}, "bond_angles_degrees": [101.2, 110.6, 116.2], "iao_charge": 1.37, "iao_charge_in_the_clean_stack": 1.79}], "distances_across_the_defect_angstrom": {"C3–Si214": 3.92}, "new_bonds_angstrom": {"C3–H283": 1.1}, "largest_move_of_a_host_atom_angstrom": {"within 5 Å": 1.15, "beyond": 0.08}, "hirshfeld_spins": {"Si214": 0.68}, "hyperfine_couplings_MHz": [{"atom": "Si214", "isotope": "Si-29", "isotropic": -1387.5, "principal_values": [-1499.5, -1331.8, -1331.3]}, {"atom": "O242", "isotope": "O-17", "isotropic": -121.7, "principal_values": [-138.3, -114.0, -112.9]}, {"atom": "O261", "isotope": "O-17", "isotropic": -104.3, "principal_values": [-124.9, -94.6, -93.3]}, {"atom": "O271", "isotope": "O-17", "isotropic": -86.4, "principal_values": [-102.0, -79.3, -78.0]}], "localised_orbitals": [{"eV": 0.65, "spin": "up", "filling": 1.0, "share_on_the_near_atoms": 0.87, "largest_shares": {"Si214": 0.56, "O271": 0.09, "O261": 0.08}}], "included_correction_for_periodic_images_eV": 0.0, "near_atoms_angstrom": {"H283": [0.13, 0.17, 0.18], "C3": [0.19, 0.14, 1.28], "Si17": [-0.24, -1.59, 1.85], "O261": [-1.12, 0.8, -2.15], "Si18": [-1.06, 1.37, 1.93], "O273": [1.08, 2.0, -1.36], "Si20": [1.92, 0.66, 1.75], "O271": [-2.57, 0.92, -0.1], "Si214": [-2.52, 0.21, -1.56], "H187": [0.99, -2.84, 0.18], "O275": [2.46, -0.38, -1.91], "H185": [-0.68, 3.06, 0.24], "Si208": [0.13, 1.72, -2.64], "C13": [-1.94, -2.14, 1.29], "C14": [-2.77, 0.86, 1.31], "C2": [1.05, -2.82, 1.28], "O242": [-2.6, -1.43, -1.41], "C4": [-0.67, 3.09, 1.33], "O260": [0.39, -1.68, -2.97]}}, {"charge": "−1", "net_spin_moment_mu_B": 0, "atoms": [{"atom": "H283", "bonds_angstrom": {"Si214": 1.448}, "iao_charge": -0.18}, {"atom": "C3", "bonds_angstrom": {"Si20": 1.779, "Si18": 1.784, "Si17": 1.795}, "bond_angles_degrees": [112.2, 112.2, 114.7], "iao_charge": -1.21, "iao_charge_in_the_clean_stack": -0.56}, {"atom": "Si214", "bonds_angstrom": {"H283": 1.448, "O271": 1.633, "O261": 1.637, "O242": 1.677}, "bond_angles_degrees": [100.6, 101.5, 105.0, 105.8, 122.3, 123.4], "iao_charge": 1.52, "iao_charge_in_the_clean_stack": 1.79}], "distances_across_the_defect_angstrom": {"C3–Si214": 3.13}, "new_bonds_angstrom": {"Si214–H283": 1.45}, "largest_move_of_a_host_atom_angstrom": {"within 5 Å": 0.42, "beyond": 0.12}, "localised_orbitals": [{"eV": 1.75, "spin": "both", "filling": 1.0, "share_on_the_near_atoms": 0.76, "largest_shares": {"C3": 0.52}}], "included_correction_for_periodic_images_eV": 0.07}], "hydrogen's_vibrations_in_r²SCAN": {"charge": "0", "stretches_with_only_that_bond's_atoms_moving_per_cm": [{"bond": "C3–H283", "length_angstrom": 1.098, "with_H": {"harmonic": 3029, "anharmonic_fundamental": 2912}, "with_D": {"harmonic": 2224, "anharmonic_fundamental": 2161}}], "harmonic_modes_of_its_H_with_all_other_atoms_held_per_cm": [902, 923, 2924], "their_zero_point_energy_eV": {"H": 0.294, "D": 0.208}}, "higher_forms_with_the_passivant": {"charge +1": {"r²SCAN": [{"eV_higher": 0.46, "net_spin_moment_mu_B": 0, "new_bonds_angstrom": {"C3–Si214": 2.02, "C3–H283": 1.11}, "broken_bonds_angstrom": {"C3–Si20": 2.63}}, {"eV_higher": 0.63, "net_spin_moment_mu_B": 0, "new_bonds_angstrom": {"C3–Si214": 1.92, "O242–H283": 1.02}}, {"eV_higher": 1.0, "net_spin_moment_mu_B": 0, "new_bonds_angstrom": {"C3–Si214": 1.95, "O261–H283": 0.99}}, {"eV_higher": 1.14, "net_spin_moment_mu_B": 0, "new_bonds_angstrom": {"C3–Si214": 2.03, "O273–H283": 1.37, "O275–H283": 1.07}}, {"eV_higher": 1.38, "net_spin_moment_mu_B": 0, "new_bonds_angstrom": {"C3–Si214": 2.08, "O273–H283": 0.99}}]}, "charge 0": {"r²SCAN": [{"eV_higher": 0.29, "net_spin_moment_mu_B": 1, "new_bonds_angstrom": {"C3–H283": 1.1}}, {"eV_higher": 0.54, "net_spin_moment_mu_B": 1, "new_bonds_angstrom": {"Si214–H283": 1.47}}, {"eV_higher": 1.31, "net_spin_moment_mu_B": 1, "new_bonds_angstrom": {"C3–Si214": 1.91, "C3–H283": 1.09}, "broken_bonds_angstrom": {"C3–Si20": 2.83}}]}, "charge −1": {"HSE06": [{"eV_higher": 0.08, "net_spin_moment_mu_B": 0, "new_bonds_angstrom": {"C3–H283": 1.09, "H187–Si214": 1.46}, "broken_bonds_angstrom": {"C2–H187": 3.29}}], "r²SCAN": [{"eV_higher": 0.06, "net_spin_moment_mu_B": 0, "new_bonds_angstrom": {"C3–H283": 1.09, "H187–Si214": 1.45}, "broken_bonds_angstrom": {"C2–H187": 3.31}}, {"eV_higher": 0.52, "net_spin_moment_mu_B": 0, "new_bonds_angstrom": {"C3–H283": 1.1}}, {"eV_higher": 0.89, "net_spin_moment_mu_B": 0, "new_bonds_angstrom": {"C3–H283": 1.12}}, {"eV_higher": 0.97, "net_spin_moment_mu_B": 0, "new_bonds_angstrom": {"C3–Si214": 1.91, "H187–Si214": 1.46, "O242–H283": 0.96}, "broken_bonds_angstrom": {"C2–H187": 3.42, "Si214–O242": 3.23}}, {"eV_higher": 1.74, "net_spin_moment_mu_B": 0, "new_bonds_angstrom": {"C3–Si214": 1.92, "C3–H283": 1.09}, "broken_bonds_angstrom": {"C3–Si20": 3.18}}, {"eV_higher": 2.75, "net_spin_moment_mu_B": 0, "new_bonds_angstrom": {"C3–Si214": 2.08, "H187–Si214": 1.46, "O261–H283": 0.97}, "broken_bonds_angstrom": {"C2–H187": 3.76}}, {"eV_higher": 3.13, "net_spin_moment_mu_B": 0, "new_bonds_angstrom": {"H187–Si214": 1.45, "O273–H283": 1.37, "O275–H283": 1.08}, "broken_bonds_angstrom": {"C2–H187": 3.26}}]}}, "run_times": ["r²SCAN relaxation in our DFT code, 77 runs (281 to 283 atoms): 48 to 1,005 s each on 16 vCPUs (AMD EPYC, AMD EPYC 9755, Intel Xeon, Intel Xeon 6975P-C, Intel Xeon Platinum 8375C, Intel Xeon Platinum 8488C).", "search of the defect's forms with the learned potential PET-MAD, 6 runs (281 to 283 atoms): 319 to 900 s each on 16 vCPUs (AMD EPYC, Intel Xeon).", "r²SCAN single point with a search for lower states in our DFT code, 13 runs (281 to 283 atoms): 88 to 530 s each on 16 vCPUs (AMD EPYC, Intel Xeon).", "r²SCAN rough single points on the proposed forms in our DFT code, 16 runs (281 to 283 atoms): 48 to 165 s each on 16 vCPUs (AMD EPYC, Intel Xeon, Intel Xeon 6975P-C).", "relaxations with a learned potential, and not DFT, 21 runs (281 to 283 atoms): 6 to 17 s each on one shared H100.", "HSE06 relaxation in our DFT code, 10 runs (282 to 283 atoms): 197 to 445 s each on 16 vCPUs (AMD EPYC, Intel Xeon 6975P-C).", "HSE06 single point with a search for lower states in our DFT code, 9 runs (281 to 283 atoms): 28 to 62 s each on one H200.", "HSE06 relaxation in our DFT code, 5 runs (281 atoms): 13 to 28 s each on one H200.", "HISS single point with a search for lower states in our DFT code, 5 runs (281 to 282 atoms): 44 to 56 s each on one H200.", "TASK single point with a search for lower states in our DFT code, 8 runs (281 to 282 atoms): 84 to 308 s each on 16 vCPUs (AMD EPYC, Intel Xeon, Intel Xeon 6975P-C).", "HSE06 single point with a search for lower states in our DFT code, 3 runs (282 atoms): 529 to 1,325 s each on 32 vCPUs (AMD EPYC, AMD EPYC 9755, Intel Xeon).", "HISS single point with a search for lower states in our DFT code, 3 runs (282 atoms): 44 to 45 s each on one H100.", "r²SCAN displacements of hydrogen in our DFT code (282 atoms): 1,182 s on 16 vCPUs (Intel Xeon).", "HSE06 relaxation in our DFT code (283 atoms): 26 s on one H100."]}